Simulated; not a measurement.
{"formula": "Yb2Ni12As7", "space_group": "P-6", "property": "relaxed structure and formation energy", "method": {"name": "r²SCAN", "program": "dft", "known_error": "On compounds other than oxides and halides in our tests, it missed measured formation enthalpies by 0.06 eV per atom and volumes by 1.6% on average. Its competing phases and elements may have used any of our builds. Put on one zero, their energies agreed within 0.13 meV per atom in nine of ten, but about one magnetic run in fifty ended in another state."}, "notes": ["A learned potential took the relaxation's first steps, and DFT finished it. No distortion of lower symmetry was looked for, except any that an order of spins or orbitals brings, so the crystal may be unstable against one.", "The values with spin–orbit coupling rest on a further run, with no atom moved. All the others leave it out.", "The hull is built from a list of measured and predicted phases of these elements, in the same method. Most of those were relaxed by a learned potential and then loosely by DFT, which in a few left the potential's cell as it was.", "In our tests the cohesive energies of 22 transition metals missed by 0.4 eV per atom on average, and a compound carries its elements' errors in proportion.", "The states at the Fermi level are averaged over about 0.1 eV.", "A label such as Yb1 counts that element's sites, in the structure's order.", "The formation energy is relative to fcc Yb, ferromagnetic fcc Ni and black As (not its usual form).", "Our list of phases has no other structure of this formula, so none was compared.", "r²SCAN binds trivalent Yb too weakly, by about 0.6 eV for each Yb atom beyond its usual error, and divalent YbCl₂ by 0.4, in our tests against measurement. It also puts Yb's filled 4f levels too high, which narrows the gap of a compound of divalent Yb or closes it."], "values": {"formation_energy_eV_per_atom": -0.526, "energy_above_hull_meV_per_atom": 0, "cohesive_energy_eV_per_atom": 4.33, "band_gap_eV": 0.0, "states_at_fermi_level_per_eV_per_atom": 0.78, "unenhanced_sommerfeld_coefficient_mJ_per_K2_per_mol_of_atoms": 1.85, "density_g_per_cm3": 9.23, "volume_Å3_per_atom": 13.49, "magnetic_order": "none", "formation_energy_with_spin_orbit_eV_per_atom": -0.529, "band_gap_with_spin_orbit_eV": 0.0, "states_at_fermi_level_with_spin_orbit_per_eV_per_atom": 0.91, "dimensions_of_bonding": 3, "is_polar": false, "nearest_neighbours_Å": {"Ni–As": 2.25, "Yb–As": 2.92}, "neighbours": {"Yb1": "6 As at 2.94 Å and 12 Ni (6 at 3.11, 3 at 3.13 and 3 at 3.25 Å) [YbAs₆ trigonal prism; 3 more As at 3.90 Å]", "Yb2": "6 As at 2.92 Å and 9 Ni (6 at 3.06 and 3 at 3.21 Å) [YbAs₆ trigonal prism; 3 more As at 3.84 Å]", "Ni1 and Ni3": "4 As at 2.32 to 2.40 Å, 5 Ni at 2.55 to 2.97 Å and 3 Yb at 3.06 to 3.25 Å [NiAs₄ tetrahedron, angles 106 to 113°]", "Ni2": "4 As (1 at 2.25, 1 at 2.32 and 2 at 2.37 Å), 7 Ni at 2.55 to 2.78 Å and 1 Yb at 3.13 Å [NiAs₄ tetrahedron, angles 96 to 114°]", "Ni4": "5 As (1 at 2.41, 2 at 2.54 and 2 at 2.63 Å) and 9 Ni at 2.67 to 2.97 Å", "As1": "9 Ni (3 at 2.25 and 6 at 2.54 Å)", "As2": "7 Ni at 2.32 to 2.63 Å and 2 Yb at 2.92 Å", "As3": "7 Ni at 2.35 to 2.41 Å and 2 Yb at 2.94 Å"}, "shortest_distances_of_other_pairs_Å": {"Yb–Yb": 3.77}, "lowest_mixture_of_other_formulas": [{"formula": "Yb6Ni20As13", "space_group": "P-6", "share_of_atoms": 0.619, "formation_energy_eV_per_atom": -0.673, "structure_is_by_analogy": true}, {"formula": "Ni12As5", "space_group": "I4/m", "share_of_atoms": 0.263, "formation_energy_eV_per_atom": -0.224, "structure_is_by_analogy": true}, {"formula": "Ni11As8", "space_group": "P4_12_12", "share_of_atoms": 0.118, "formation_energy_eV_per_atom": -0.309, "structure_is_from": "the Materials Project"}], "energy_above_that_mixture_meV_per_atom": -14}, "measured": ["The measured Sommerfeld coefficient is 74.8 mJ/K² per mole of formula units, at low temperatures, by relaxation calorimetry, on a single crystal (Jiang et al., Scientific Reports, 2015).", "Measured: Sommerfeld coefficient 3.56 mJ/(K² mol of atoms) (at low temperatures, by relaxation calorimetry, on a single crystal)."], "structure": {"cell": {"a": 9.312, "c": 3.772}, "sites": [["Yb", "1a", 0, 0, 0], ["Yb", "1d", "1/3", "2/3", 0.5], ["Ni", "3j", 0.1012, 0.3886, 0], ["Ni", "3j", 0.3878, 0.2084, 0], ["Ni", "3k", 0.0438, 0.7586, 0.5], ["Ni", "3k", 0.5503, 0.1229, 0.5], ["As", "1e", "2/3", "1/3", 0], ["As", "3j", 0.0745, 0.623, 0], ["As", "3k", 0.2589, 0.0364, 0.5]], "relaxed_in": "r²SCAN", "before_relaxation": {"source": "a calculated one from the Materials Project", "space_group": "P-6", "cell": {"a": 9.361, "c": 3.797}, "sites": [["Yb", "1a", 0, 0, 0], ["Yb", "1d", "1/3", "2/3", 0.5], ["Ni", "3j", 0.1067, 0.3882, 0], ["Ni", "3j", 0.3858, 0.2046, 0], ["Ni", "3k", 0.0413, 0.7576, 0.5], ["Ni", "3k", 0.5497, 0.1204, 0.5], ["As", "1e", "2/3", "1/3", 0], ["As", "3j", 0.0706, 0.6175, 0], ["As", "3k", 0.257, 0.0332, 0.5]]}}, "notes_on_the_results": {"notes": ["Through its 6 As, each Yb shares faces with 2 Yb, edges with 12 Ni, and corners with 18 Ni. Through their 4 As, Ni1 and Ni3 each share edges with 3 Yb and 5 Ni, and corners with 2 Yb and 14 Ni (Ni–As–Ni 106 to 147°). Through its 4 As, Ni2 shares edges with 1 Yb and 7 Ni, and corners with 4 Yb and 12 Ni (Ni–As–Ni 105 to 147°). Through its 5 As, Ni4 shares edges with 1 Yb and 11 Ni, and corners with 4 Yb and 12 Ni (Ni–As–Ni 107 to 141°).", "The relaxed crystal is itself among the listed phases, one from the Materials Project, and the Materials Project or the COD lists a sample in its space group.", "No lower state came from starting with parallel or opposed spins."]}, "run_times": {"relaxation_and_ground_state": ["r²SCAN single point, 2 runs (21 atoms): 33 s (160 k-points, light settings) and 51 s (54 k-points, spin-polarised) on 4 vCPUs (AMD EPYC).", "r²SCAN single point, 11 runs: from 17 s (21 atoms, 160 k-points, spin-polarised, light settings) to 60 s (42 atoms, 80 k-points, spin-polarised, light settings) on 16 vCPUs (AMD EPYC), summing to 6.3 min.", "r²SCAN relaxation (21 atoms, 160 k-points, 5 steps): 25 s on 16 vCPUs (AMD EPYC).", "r²SCAN single point with band energies (21 atoms, 275 k-points, bands at 113 k-points): 43 s on 16 vCPUs (Intel Xeon).", "r²SCAN single point with density of states (21 atoms, 128 k-points, 1,024-point k-mesh for the density of states): 32 s on 16 vCPUs (AMD EPYC).", "r²SCAN+SOC single point with density of states (21 atoms, 128 k-points, 1,024-point k-mesh for the density of states): 2.4 min on 16 vCPUs (AMD EPYC).", "Together these used 2.9 vCPU-hours."]}}